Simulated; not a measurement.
{"film": "amorphous In–Ga–Sn oxide (In:Ga:Sn = 4:1:1)", "defect": "an oxygen vacancy", "series": "Oxygen vacancies in amorphous In–Ga–Sn oxide (In:Ga:Sn = 4:1:1), from site to site", "method": "Plane-wave PAW DFT in our DFT code, at the one k-point (¼, ¼, ¼) and at the film's own fixed lattice. r²SCAN found the structures, with the middle of a smooth cutoff at 330 eV in the searches and then at 540 eV. HSE06, DD-PBE0 and HISS are single points at those structures, at 510 eV. DD-PBE0 has 1/ε∞ = 0.254 of exact exchange, by the film's calculated ε∞, and HISS is a double range-separated hybrid. An even number of electrons was relaxed without spin, and then tested for a lower magnetic state in r²SCAN, but in the hybrids only at saddles with a narrow gap. \"HSE06, relaxed\" is no single point, but has each structure converged again in HSE06. At each charge DFT relaxed starting structures about the site, and for a full shell that stayed there a learned potential proposed more. The lowest form at the site was taken, which needn't be the lowest in the cell. Where hops were searched, it then settled, step by step, into any lower minimum that it reaches with its electrons kept, either over less than 0.2 eV or, if that minimum is no hop away, by a way no higher than its lowest hop. Values are for the settled form unless they say otherwise. A vacancy lies at that O site of the perfect film which is left over when all O are matched to those by the least movement, so it can move while trapped electrons stay on some of the same metals. An ionised one often settles at another site, and its main level then includes that move. Annealing, which wasn't done, would let an ionised one find lower sites and the glass close up further about it, and so raise its levels. Where no other start held two electrons, some moved metals or an O by 1 to 3 Å to make room for them, and how fast such a form arises is unknown. A formation energy has the Fermi level at the conduction edge, counts O from ½O₂ and H from ½H₂ at rest, and has Kumagai and Oba's correction for a charge's images. A level (q/q′) is the Fermi level at which those charges tie. Levels are counted from the same method's conduction edge in the perfect cell, with its atoms at rest, so a negative one is in the gap and a positive one in the band. That edge is at Γ, from a 2×2×2 mesh. Electrons that spread over more than a quarter of the atoms are the band's, and give no value. Atoms' shares and charges, lengths and harmonic wavenumbers are r²SCAN's. A free energy adds the ideal gas and three modes for each atom that comes or goes, and no other change in the film's vibrations or edges. To see whether the glass itself had relaxed, each full shell's form was undone, with any missing O put back in the best of up to 25 holes. A form one hop away wasn't, and may include such a gain. It's the end of one of the lowest few hops, and others may end lower. A metal counts as bonded to O and to H within 2.65 and 2.45 Å for In, 2.35 and 2.2 Å for Ga and 2.6 and 2.35 Å for Sn. A bond to O is broken or made if it passes that by 0.15 Å on both sides. Coordinates are in Å from the O, the vacant site, the H or the middle of two H.", "film's_making": "The film is modelled by 6 cubic and periodic cells of 155 atoms, with no surface and no hydrogen of their own. They're fully oxidised (In at +3, Ga at +3, Sn at +4), so no cation dopes them, and they have no carriers. A learned potential cooled each from a melt, at 30 K/ps from 1,900 to 700 K, at no pressure. Its cations began mixed at random, and cells so small can't show whether they would separate. r²SCAN relaxed the cells to zero pressure, though a cube keeps a shear stress, mostly of 1 to 2 GPa, and aged them: it put a vacancy (neutral, and +2) or a proton at each O, or a hydride beside each metal atom, relaxed, undid that and relaxed again, and kept forms that were over 0.04 eV lower with no O–O or metal–metal bond. A wider search can still find lower ones. A sputtered or ALD film isn't made so, and its structure may differ.", "known_errors": "A random sample of defects was repeated, across some tens of amorphous oxides of In or Sn with various other cations. At the same structures, 34 r²SCAN levels differed in VASP by 0.03 eV, and 70 formation energies by 0.05 (root mean squares; 2 and 4% of the gap). From each method's conduction edge, 136 levels lay on average 0.53 eV higher in r²SCAN than in the RPA with G₀W₀'s edge, and 0.38 higher in HSE06 (20 and 14% of G₀W₀'s gap). DD-PBE0's and HISS's differed from the RPA's by 2 and 4% of it (root mean squares), though their gaps are 19 and 23% wider. None of those was a one-electron level, or that of a hydroxyl's own search. The following tests are of the same methods in amorphous In–Ga–Zn oxides, and not in this film. At 34 sites r²SCAN's search was repeated with twice the effort and another seed. Of their 60 forms, 49 kept their energy within 0.05 eV. Seven came out lower, by up to 0.4 eV (about 30% of r²SCAN's gap), and four higher, by up to 0.75. Forms in five compositions were relaxed again in cells eight times as large, in r²SCAN at the lower cutoff and with no new search. Some bare vacancies then gave their electrons to the band, and fell by 0.4 to 1.5 eV (30% of r²SCAN's gap or more), so the small cell can hold forms that a film wouldn't. They were all three neutral ones whose filled level lay within 0.3 eV of the conduction edge, three of 13 from there to 0.7, and seven of nine at +1 within 0.6, but none of 13 deeper forms. With electrons kept at the defect, 39 levels moved by 0.05 eV (root mean square; 4% of that gap), and 81 formation energies by 0.06, but 20 others, in which more than five atoms move over 0.5 Å, by 0.18 (15%). Where the ionised vacancy barely stays at its site, how far it settles depends on the search. ", "lab_check": "Nothing that this method gives for defects in this film has been checked against measurements. Against six measured amorphous oxides with Sn or Mg, HSE06's gaps were on average 31% too narrow, and HISS's and DD-PBE0's 12 and 15% off (root mean squares). What follows is of the same method in oxides of In, Ga and Zn alone. We found no measured thermodynamic level or formation energy of this defect in an amorphous film, so those and their trends with composition are unchecked. In crystalline ZnO, each method makes the vacancy deep, with no stable +1 charge, as is observed. Its filled level's depth there was 32% (1.0 eV) less than its absorption peak's energy in HSE06, which misses our bar of 0.8 eV, and 9 to 11% less in DD-PBE0 and HISS. With no bar set, 53 neutral vacancies' filled levels in amorphous InGaZnO₄ were compared with the mean optical depths of states in two sorts of transistor, which were put down to vacancies only by comparison with DFT. On average HSE06's were 17 and 31% too shallow, DD-PBE0's 36 and 13% too deep, and HISS's within 15%. HSE06's gap of amorphous InGaZnO₄ is 21% under measured ones, and DD-PBE0's and HISS's are 8 to 9% over.", "cell": {"atoms": "In40 Ga10 Sn10 O95", "side_Å": 12.5, "film's_density_g/cm³": 6.61}, "site": "cell 3, site 149 (In3Sn), an O that was chosen at random, apart from its cell's others", "that_O_in_the_perfect_film": {"its_metals_(and_how_many_O_each_has)": "In at 2.08 Å (5 O), In at 2.09 Å (6 O), In at 2.16 Å (6 O), Sn at 2.50 Å (7 O)", "Bader_charge_e": -1.26, "electron's_potential_energy_over_the_mean_at_O_eV": -0.28, "atoms_within_3.5_Å_xyz": "O 0.00 0.00 0.00; In 0.93 -1.57 -1.00; In 0.82 1.88 0.43; In 0.13 -0.90 1.96; Sn -2.46 0.45 0.13; O -0.28 -2.63 0.60; O -1.86 -0.06 2.08; O -1.60 2.28 0.40; O 1.02 1.07 2.49; O 2.63 -0.93 1.12; O -2.19 0.96 -1.89; O -2.61 -1.45 -0.68; O 0.55 2.61 -1.61; O -0.22 -1.79 -2.73"}, "cell's_gap_eV": {"r²SCAN": 1.24, "HSE06": 2.2, "DD-PBE0": 2.93, "HISS": 3.17, "HSE06, relaxed": 2.28}, "calculated_static_permittivity_in_the_correction": 15.8, "charges": [{"charge": "+2", "starting_structures": "27, of which 2 went to another place or bonding", "has_settled_at_another_O_site": {"its_metals_(and_how_many_O_each_has)": "Ga at 1.89 Å (6 O), Sn at 2.03 Å (7 O), In at 2.15 Å (6 O)", "Bader_charge_e": -1.3, "electron's_potential_energy_over_the_mean_at_O_eV": 0.18}, "from_the_chosen_site_Å": 6.25, "film's_change": {"furthest_move": "O by 2.68 Å", "move_over_0.5_Å": "5 O and 1 In", "bonds_broken": "6 In–O, 1 Ga–O and 1 Sn–O", "bonds_made": "5 In–O"}, "atoms_within_3.5_Å_xyz": "Ga -1.60 -0.03 -1.24; In 1.43 -1.51 0.01; O -0.08 -0.91 -1.92; O 0.40 -1.09 1.79; Sn 1.01 2.03 -0.18; O 2.27 0.39 -0.04; O -0.55 1.63 -1.62; O -0.28 1.89 1.40; O -2.28 -1.68 -0.46; O -2.95 0.76 -0.02; In -1.11 -2.55 1.23; In -1.51 0.85 2.76; O -2.29 -0.94 2.19; O 0.46 -3.41 0.10; In 0.33 0.68 -3.39", "formation_energy_eV": {"r²SCAN": 1.87, "HSE06": 1.87, "DD-PBE0": 2.52, "HISS": 2.87, "HSE06, relaxed": 1.99}, "of_which_the_images'_correction_in_r²SCAN_eV": 0.34, "a_lower_form_one_hop_away": {"hop": "the vacancy moves", "barrier_in_r²SCAN_eV": 1.08, "formation_energy_eV": {"r²SCAN": 1.5, "HSE06": 1.52, "DD-PBE0": 2.18, "HISS": 2.51, "HSE06, relaxed": 1.69}}, "formation_energy_at_the_chosen_site,_before_it_settles_eV": {"r²SCAN": 3.64, "HSE06": 3.73, "DD-PBE0": 4.39, "HISS": 4.94, "HSE06, relaxed": 3.82}}, {"charge": "+1", "starting_structures": "6", "trapped_electrons": {"of_the_highest_filled_level": "In with 5 O has 20% (and gains 0.35 e), In with 5 O has 12% (and gains 0.22 e)", "closest_of_those_metals": "In–In at 3.56 Å, against 3.73 in the perfect film"}, "film's_change": {"furthest_move": "O by 0.94 Å", "move_over_0.5_Å": "1 O", "bonds_broken": "1 Ga–O", "bonds_made": "1 Sn–O"}, "trapped_electrons'_Kohn–Sham_level_eV": {"r²SCAN": -0.58, "HSE06": -1.05, "DD-PBE0": -1.73, "HISS": -1.62, "HSE06, relaxed": -1.07}, "formation_energy_eV": {"r²SCAN": 3.62, "HSE06": 3.58, "DD-PBE0": 3.93, "HISS": 4.42, "HSE06, relaxed": 3.68}, "of_which_the_images'_correction_in_r²SCAN_eV": 0.11}, {"charge": "0", "starting_structures": "33", "trapped_electrons": {"of_the_highest_filled_level": "In with 4 O has 21% (and gains 0.67 e), In with 5 O has 12% (and gains 0.35 e)", "closest_of_those_metals": "In–In at 3.23 Å, against 3.73 in the perfect film"}, "film's_change": {"furthest_move": "O by 0.96 Å", "move_over_0.5_Å": "1 O", "bonds_broken": "1 Ga–O", "bonds_made": "1 Sn–O"}, "atoms_within_3.5_Å_xyz": "In 1.00 -1.23 -0.93; In 0.77 1.74 0.33; In 0.28 -0.96 1.93; O -1.75 -0.32 1.81; O -0.28 -2.58 0.58; O -1.58 2.15 0.35; Sn -2.73 0.47 0.15; O 1.01 1.06 2.49; O 2.58 -0.95 1.25; O 0.49 2.56 -1.65; O -2.66 -1.44 -0.74; O -0.19 -1.70 -2.65; O -2.44 1.00 -1.91", "trapped_electrons'_Kohn–Sham_level_eV": {"r²SCAN": -0.57, "HSE06": -1.08, "DD-PBE0": -1.76, "HISS": -1.61, "HSE06, relaxed": -1.15}, "formation_energy_eV": {"r²SCAN": 3.39, "HSE06": 3.12, "DD-PBE0": 3.14, "HISS": 3.56, "HSE06, relaxed": 3.17}, "a_lower_form_one_hop_away": {"hop": "the vacancy moves", "barrier_in_r²SCAN_eV": 0.91, "formation_energy_eV": {"r²SCAN": 2.8, "HSE06": 2.41, "DD-PBE0": 2.43, "HISS": 2.66, "HSE06, relaxed": 2.44}}}], "level_(+2/0)_from_the_conduction_edge_eV": {"r²SCAN": 0.76, "HSE06": 0.62, "DD-PBE0": 0.31, "HISS": 0.34, "HSE06, relaxed": 0.59}, "that_level_with_the_lower_forms_one_hop_away_eV": {"r²SCAN": 0.65, "HSE06": 0.44, "DD-PBE0": 0.13, "HISS": 0.07, "HSE06, relaxed": 0.38}, "stable_charge_at_the_conduction_edge,_before_any_hop": {"r²SCAN": "+2", "HSE06": "+2", "DD-PBE0": "+2", "HISS": "+2", "HSE06, relaxed": "+2"}, "those_methods_agree_on_it": true, "levels_with_every_charge_at_the_chosen_site_eV": {"(+2/0)": {"r²SCAN": -0.12, "HSE06": -0.31, "DD-PBE0": -0.63, "HISS": -0.69, "HSE06, relaxed": -0.33}, "(+2/+1)": {"r²SCAN": -0.02, "HSE06": -0.15, "DD-PBE0": -0.47, "HISS": -0.53, "HSE06, relaxed": -0.15}, "(+1/0)": {"r²SCAN": -0.23, "HSE06": -0.46, "DD-PBE0": -0.78, "HISS": -0.86, "HSE06, relaxed": -0.51}}, "correlation_energy_U_there,_the_second_electron's_level_less_the_first's_eV": {"r²SCAN": -0.21, "HSE06": -0.31, "DD-PBE0": -0.32, "HISS": -0.33, "HSE06, relaxed": -0.36}, "notes": ["At charge +1, in r²SCAN, the highest filled level lies over the conduction edge or within 0.6 eV of it, so in a larger cell the band may take its electrons."], "note_on_the_runs": "A run of rough relaxations has up to four, with the time of all and the steps of the longest.", "run_times": ["rough r²SCAN relaxations of a search, in our DFT code, 26 runs (154 to 155 atoms): 56 to 1,314 s each on 4 vCPUs (AMD EPYC, Intel Xeon).", "relaxations with a learned potential, and not DFT, 2 runs (154 atoms): 7 s each on one shared H100.", "r²SCAN relaxation and single point, in our DFT code, 6 runs (154 to 155 atoms): 147 to 673 s each on 8 vCPUs (AMD EPYC, Intel Xeon).", "single points in HSE06, DD-PBE0, HISS, with the search for lower states, in our DFT code, 5 runs (154 to 155 atoms): 38 to 139 s each on one H100.", "HSE06 relaxation and single point, in our DFT code, 5 runs (154 to 155 atoms): 23 to 71 s each on one H100.", "the molecule O₂ in each method, in our DFT code (2 atoms): 59 s on one H200.", "r²SCAN force constants by finite differences, in our DFT code (155 atoms): 201 s on 8 vCPUs (AMD EPYC).", "single points in r²SCAN, HSE06, DD-PBE0, HISS, with the search for lower states, in our DFT code (155 atoms): 107 s on one H100.", "single points in HSE06, with the search for lower states, in our DFT code (155 atoms): 37 s on one H100."]}